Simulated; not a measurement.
{"formula": "C14H14AgClN4O4", "space_group": "P-1", "property": "relaxed structure and formation energy", "method": {"name": "r²SCAN+rVV10", "program": "dft", "known_error": "On molecular and organic crystals with hydrogen in our tests, none with a Hubbard U, it put 14 formation energies 0.1 eV per atom below their measured enthalpies, and made volumes 5% too small, on average. Its competing phases and elements may have used any of our builds. Put on one zero, their energies agreed within 0.13 meV per atom in nine of ten, but about one magnetic run in fifty ended in another state."}, "notes": ["The hull is built from a list of measured and predicted phases of these elements, in the same method. Most of those were relaxed by a learned potential and then loosely by DFT, which in a few left the potential's cell as it was.", "In our tests the cohesive energies of 22 transition metals missed by 0.4 eV per atom on average, and a compound carries its elements' errors in proportion.", "The formation energy leaves out zero-point energy, which matters with so much hydrogen.", "The cohesive energy is relative to free atoms, and not to free molecules.", "An organic compound can lie far above the hull and still keep, since its bonds change only over high barriers.", "The groups are judged by their atoms' distances, and leave out bonds to metals.", "A label such as C1 counts that element's sites, in the structure's order.", "The formation energy is relative to fcc Ag, graphite, O₂ molecules, N₂ molecules, H₂ molecules and Cl₂ molecules.", "Our list of phases has no other structure of this formula, so none was compared.", "r²SCAN+rVV10 puts Cu's and Ag's filled d levels too high, so such a compound's gap is typically 0.6 to 1.1 eV too narrow, and can close."], "caution": "Some of these results are doubtful; see the notes after them.", "structure": {"cell": {"a": 7.784, "b": 8.244, "c": 12.429, "alpha": 98.61, "beta": 93.68, "gamma": 109.94}, "sites": [["Ag", "2i", 0.1068, 0.3987, 0.053], ["C", "2i", 0.1101, 0.6466, 0.7513], ["C", "2i", 0.1547, 0.9073, 0.8402], ["C", "2i", 0.166, 0.2416, 0.462], ["C", "2i", 0.1775, 0.415, 0.4886], ["C", "2i", 0.2583, 0.9274, 0.7553], ["C", "2i", 0.2817, 0.1835, 0.5228], ["C", "2i", 0.3001, 0.5319, 0.576], ["C", "2i", 0.3051, 0.7182, 0.5987], ["C", "2i", 0.3512, 0.4774, 0.8679], ["C", "2i", 0.4088, 0.2999, 0.6078], ["C", "2i", 0.419, 0.4734, 0.636], ["C", "2i", 0.4231, 0.7114, 0.9926], ["C", "2i", 0.4397, 0.4079, 0.2712], ["C", "2i", 0.4696, 0.2445, 0.0888], ["O", "2i", 0.0122, 0.8045, 0.2955], ["O", "2i", 0.1156, 0.8628, 0.1246], ["O", "2i", 0.2248, 0.6838, 0.2221], ["O", "2i", 0.32, 0.9882, 0.2888], ["N", "2i", 0.0632, 0.7312, 0.8371], ["N", "2i", 0.2292, 0.7608, 0.7], ["N", "2i", 0.3116, 0.5376, 0.9646], ["N", "2i", 0.4819, 0.6059, 0.8326], ["H", "2i", 0.0633, 0.5061, 0.7258], ["H", "2i", 0.0701, 0.1525, 0.3936], ["H", "2i", 0.1391, 1.0061, 0.902], ["H", "2i", 0.0923, 0.4634, 0.4395], ["H", "2i", 0.275, 0.0489, 0.5018], ["H", "2i", 0.2254, 0.7402, 0.5302], ["H", "2i", 0.2839, 0.347, 0.8207], ["H", "2i", 0.3499, 0.0418, 0.7299], ["H", "2i", 0.3281, 0.4582, 0.2602], ["H", "2i", 0.3802, 0.2746, 0.2866], ["H", "2i", 0.3672, 0.123, 0.0994], ["H", "2i", 0.4167, 0.7918, 0.0678], ["H", "2i", 0.4454, 0.8117, 0.6066], ["H", "2i", 0.5061, 0.2586, 0.6526], ["Cl", "2i", 0.1668, 0.8352, 0.2329]], "relaxed_in": "r²SCAN+rVV10", "before_relaxation": {"source": "a measured one from the Crystallography Open Database", "space_group": "P-1", "cell": {"a": 8.184, "b": 8.478, "c": 12.504, "alpha": 99.01, "beta": 92.49, "gamma": 110.73}, "sites": [["Ag", "2i", 0.117, 0.4084, 0.0627], ["C", "2i", 0.1123, 0.6478, 0.7505], ["C", "2i", 0.141, 0.8948, 0.8379], ["C", "2i", 0.1689, 0.2695, 0.464], ["C", "2i", 0.1926, 0.4383, 0.4946], ["C", "2i", 0.2529, 0.9203, 0.7596], ["C", "2i", 0.2652, 0.2007, 0.5179], ["C", "2i", 0.3106, 0.5444, 0.5823], ["C", "2i", 0.3272, 0.7277, 0.6106], ["C", "2i", 0.3477, 0.4791, 0.8734], ["C", "2i", 0.3888, 0.3044, 0.6048], ["C", "2i", 0.413, 0.4749, 0.6378], ["C", "2i", 0.418, 0.7087, 0.9922], ["C", "2i", 0.4522, 0.4212, 0.2687], ["C", "2i", 0.481, 0.2517, 0.0889], ["O", "2i", 0.0522, 0.8069, 0.3179], ["O", "2i", 0.0846, 0.7857, 0.1426], ["O", "2i", 0.2525, 0.7205, 0.2385], ["O", "2i", 0.2771, 0.9923, 0.2586], ["N", "2i", 0.0548, 0.7229, 0.8324], ["N", "2i", 0.2331, 0.7617, 0.7047], ["N", "2i", 0.3103, 0.5422, 0.9688], ["N", "2i", 0.4728, 0.6004, 0.8351], ["H", "2i", 0.0735, 0.5296, 0.7272], ["H", "2i", 0.0865, 0.2017, 0.4059], ["H", "2i", 0.1256, 0.981, 0.8875], ["H", "2i", 0.1271, 0.4842, 0.4553], ["H", "2i", 0.2495, 0.0856, 0.4976], ["H", "2i", 0.2813, 0.7596, 0.5479], ["H", "2i", 0.2942, 0.3657, 0.8378], ["H", "2i", 0.328, 0.0251, 0.7463], ["H", "2i", 0.3681, 0.4764, 0.2603], ["H", "2i", 0.3892, 0.3089, 0.2854], ["H", "2i", 0.3967, 0.1455, 0.0926], ["H", "2i", 0.4217, 0.7849, 0.0553], ["H", "2i", 0.4507, 0.7995, 0.6269], ["H", "2i", 0.4563, 0.2573, 0.6413], ["Cl", "2i", 0.171, 0.8325, 0.2444]]}}, "values": {"formation_energy_eV_per_atom": -0.045, "energy_above_hull_meV_per_atom": 457, "cohesive_energy_eV_per_atom": 4.67, "band_gap_eV": 3.64, "gap_is_direct": false, "least_direct_gap_eV": 3.66, "density_g_per_cm3": 2.01, "volume_Å3_per_atom": 9.68, "magnetic_order": "none", "covalent_groups_of_non_metals_per_formula_unit": {"C14H14N4": 1, "ClO4": 1}, "dimensions_of_bonding": 0, "is_polar": false, "nearest_neighbours_Å": {"C–H": 1.08, "C–N": 1.33, "C–C": 1.36, "O–Cl": 1.45, "Ag–N": 2.1}, "neighbours": {"Ag": "2 N at 2.10 and 2.11 Å (171° apart), 2 O at 2.75 and 2.84 Å and 1 Ag at 3.09 Å [AgN₂O₂, with angles of 85 to 171°]", "C1 and C9": "1 H at 1.08 Å and 2 N at 1.33 to 1.35 Å (N–C–N 110 to 111°)", "C2, C5, C12 and C14": "1 H at 1.08 Å, 1 C at 1.36 to 1.37 Å and 1 N at 1.37 to 1.38 Å (C–C–N 106 to 109°)", "C3, C4, C6 and C10": "1 H at 1.08 to 1.09 Å and 2 C at 1.39 Å (C–C–C 119 to 122°)", "C7 and C11": "3 C at 1.39 to 1.51 Å", "C8 and C13": "2 H at 1.09 Å (108° apart), 1 N at 1.47 Å and 1 C at 1.50 to 1.51 Å (N–C–C 112 to 113°)", "O1 and O4": "1 Cl at 1.45 Å", "O2 and O3": "1 Cl at 1.45 to 1.46 Å and 1 Ag at 2.75 to 2.84 Å (Cl–O–Ag 126°)", "N1 and N3": "2 C at 1.33 to 1.38 Å (107° apart) and 1 Ag at 2.10 to 2.11 Å", "N2 and N4": "3 C at 1.35 to 1.47 Å", "H1, H2, H3, H4, H5, H6, H7, H8, H9, H10, H11, H12, H13 and H14": "1 C at 1.08 to 1.09 Å", "Cl": "4 O (3 at 1.45 and 1 at 1.46 Å)"}, "shortest_distances_of_other_pairs_Å": {"Ag–C": 3.04}, "lowest_mixture_of_other_formulas": [{"formula": "NH4CH2O2N", "space_group": "Ibam", "share_of_atoms": 0.362, "formation_energy_eV_per_atom": -0.731, "structure_is_from": "the Materials Project"}, {"formula": "C", "share_of_atoms": 0.322}, {"formula": "NH4Cl", "space_group": "P-43m", "share_of_atoms": 0.158, "formation_energy_eV_per_atom": -0.706, "structure_is_from": "the Materials Project"}, {"formula": "NH4HCO3", "space_group": "Pccn", "share_of_atoms": 0.132, "formation_energy_eV_per_atom": -0.965, "structure_is_from": "the Materials Project"}, {"formula": "Ag", "share_of_atoms": 0.026}], "energy_above_that_mixture_meV_per_atom": 457}, "measured": ["Measured at 298 K: a = 8.184 Å, b = 8.478 Å, c = 12.504 Å, α = 99.01°, β = 92.49° and γ = 110.73° (Inorganic Chemistry, 2005; COD 4309940). The relaxed volume is 7.7% smaller. In the measured cell, the relaxed fractional coordinates put the farthest atom 0.69 Å from its measured place. One Cl atom's 4 nearest O in the measured crystal lie at a mean of 1.34 Å, and in the relaxed one the same atoms lie at a mean of 1.45 Å. Either the calculation or the measurement may be at fault, since published coordinates are often much less sure than the cell."], "notes_on_the_results": {"notes": ["DFT reaches this structure both by itself and after a learned potential has taken the relaxation's first steps. No distortion of lower symmetry was looked for, except any that an order of spins or orbitals brings, so the crystal may be unstable against one.", "The crystal's relaxation moved far from the starting structure.", "Its volume ends 8% smaller than in the measured structure from which it began. The calculation leaves out thermal and zero-point expansion.", "Through its 2 O and 2 N, Ag shares corners with 2 Cl. Through its 4 O, Cl shares corners with 2 Ag. That count leaves out C.", "The strongest bonds, judged by their lengths, form separate Ag₂C₂₈N₈H₂₈ and ClO₄ groups, and the shortest contact between those is O–H at 2.18 Å. Between atoms other than H it is Ag–O at 2.75 Å.", "No moments survive from a start with parallel spins.", "The band gap is indirect, from the zone-boundary point k = (0.5, −0.5, 0.5) to the zone-boundary point k = (0, 0, 0.5). The least direct gap lies at the zone-boundary point k = (0, 0, 0.5). Here k is in the reciprocal axes of the conventional cell."]}, "run_times": {"relaxation_and_ground_state": ["The learned potential PET-MAD, first guess at the structure, which DFT may not use (76 atoms): 66 s on 4 vCPUs (AMD EPYC).", "r²SCAN+rVV10 single point, 2 runs (76 atoms, 18 k-points, spin-polarised): 20 to 47 s each on 16 vCPUs (AMD EPYC).", "r²SCAN+rVV10 relaxation, 3 runs (76 atoms): from 54 s (60 k-points, 2 steps) to 1.8 min (18 k-points, 14 steps) on 16 vCPUs (Intel Xeon), summing to 3.8 min.", "r²SCAN+rVV10 single point with band energies, 2 runs (76 atoms, 18 k-points): 38 s (bands at 37 k-points) and 50 s (bands at 66 k-points) on 16 vCPUs (Intel Xeon).", "Together these used 1.8 vCPU-hours."]}}